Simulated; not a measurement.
{"material": "amorphous In₇₁Ga₁₆Mg₁₃ oxide", "nominal_atomic_percent": {"Ga": 6.57, "In": 29.16, "Mg": 5.34, "O": 58.93}, "how_its_cells_were_made": "The learned potential PET-MAD-S 1.6 cooled 6 melts of about 101 atoms (starting temperature 3000 to 4000 K) at 69 to 230 K/ps, with its pressure corrected to DFT's, to 45% of their starting temperature, and then to 300 K in a few ps. VASP, in r²SCAN+rVV10 without spin, then relaxed each glass's atoms and volume at 0 K. Springs kept the hot anions from pairing. So fast a quench leaves more disorder than a real glass has, and the composition may really crystallise or unmix.", "cell": "Number 5 of 6. One cell's values scatter about the glass's.", "atoms_in_the_cell": {"Ga": 6, "In": 30, "Mg": 6, "O": 60}, "structure": {"method": "A learned potential's quench, last relaxed in r²SCAN+rVV10 by our DFT code.", "cubic_cell_side_angstrom": 10.911, "positions_angstrom": {"Ga": [[0.1, 10.7, 1.72], [10.13, 5.28, 9.23], [9.4, 2.43, 8.6], [7.17, 5.98, 7.93], [9.86, 1.72, 4.13], [8.26, 10.75, 9.82]], "In": [[1.03, 3.38, 0.86], [7.65, 7.72, 5.37], [7.04, 4.36, 10.86], [9.17, 2.3, 0.81], [0.67, 7.76, 6.67], [2.64, 3.07, 3.76], [1.99, 6.13, 3.94], [5.33, 8.33, 2.68], [4.8, 6.99, 10.44], [4.14, 2.66, 0.86], [1.35, 0.54, 5.75], [10.74, 8.47, 9.92], [7.65, 3.76, 6.07], [2.39, 8.37, 1.39], [6.76, 10.78, 4.94], [2.81, 9.48, 8.75], [8.49, 7.87, 2.38], [3.49, 0.16, 2.87], [0.51, 3.94, 6.29], [8.64, 4.55, 3.17], [5.1, 5.43, 3.78], [3.79, 8.6, 5.7], [6.26, 2.37, 3.2], [6.26, 2.2, 8.64], [9.54, 10.12, 6.97], [2.02, 6.06, 9.15], [5.92, 9.25, 7.98], [4.12, 4.59, 7.21], [2.5, 2.39, 8.77], [7.81, 7.56, 10.47]], "Mg": [[0.25, 8.97, 3.9], [4.35, 1.11, 6.21], [0.51, 0.5, 9.33], [10.8, 6.03, 1.59], [8.07, 10.53, 2.31], [5.45, 10.35, 0.23]], "O": [[0.86, 2.54, 4.8], [6.63, 6.85, 3.46], [0.48, 9.57, 8.08], [1.59, 10.07, 2.63], [5.29, 1.04, 1.77], [4.66, 9.02, 9.75], [5.72, 7.83, 6.31], [4.03, 5.71, 9.05], [9.8, 8.41, 5.68], [2.49, 1.9, 1.96], [8.71, 9.04, 9.29], [7.49, 9.88, 6.66], [8.33, 5.59, 9.44], [9.64, 7.36, 0.54], [6.46, 7.36, 8.87], [2.06, 4.32, 7.75], [6.95, 8.97, 1.14], [5.47, 3.17, 10.29], [2.53, 0.45, 9.57], [4.84, 9.87, 4.18], [10.5, 1.48, 2.35], [5.89, 1.7, 5.21], [10.25, 0.28, 5.25], [0.98, 1.63, 7.5], [8.02, 1.12, 3.59], [4.08, 9.63, 1.47], [9.5, 0.57, 8.63], [10.02, 4.13, 1.53], [4.02, 6.97, 1.44], [9.35, 3.4, 4.82], [9.8, 9.57, 2.58], [0.54, 5.28, 10.54], [10.04, 4.0, 7.87], [1.67, 4.59, 2.6], [4.18, 10.24, 7.1], [7.51, 3.37, 1.76], [6.79, 4.22, 4.26], [1.68, 9.29, 5.35], [1.0, 7.42, 2.62], [8.12, 2.81, 9.9], [2.68, 3.46, 10.53], [10.8, 2.28, 10.23], [4.57, 3.68, 2.69], [6.45, 0.12, 9.36], [7.51, 9.21, 3.81], [6.19, 4.44, 7.59], [8.12, 5.94, 6.39], [0.0, 6.8, 8.48], [3.62, 4.57, 5.14], [9.51, 6.35, 3.22], [4.32, 2.42, 7.66], [6.52, 6.21, 0.55], [2.67, 7.72, 7.47], [0.82, 5.91, 5.6], [0.17, 10.27, 10.9], [8.35, 0.42, 0.6], [3.1, 1.16, 4.74], [1.94, 7.99, 10.27], [3.79, 7.17, 4.1], [7.91, 2.18, 7.33]]}}, "density": {"method": "The volume that VASP's r²SCAN+rVV10 gave after the learned potential's quench.", "known_error": "It was 4% from the measured density (root mean square) in 45 oxide glasses and dense films.", "g_per_cm3": 6.35}, "thermal_conductivity": {"method": "Calculated by the harmonic theory of Allen and Feldman, in r²SCAN+rVV10 without spin, by our plane-wave PAW DFT code. That relaxed the cell's atoms again at its volume, to 0.003 eV/Å, and found its force constants by perturbation theory, at 500 eV and Γ. They were interpolated to 4×4×4 wavevectors, with the long-ranged forces of the Born charges. A mode's diffusivity sums its couplings to the others by the heat flux, and we gave that sum's delta function a Gaussian's standard deviation of 1 meV, which is four spacings of the lower half of the modes. The modes have Bose–Einstein statistics, and the structure is frozen at every temperature. Anharmonicity, the long free paths of sound waves, any electrons' heat and a film's interfaces are left out.", "known_error": "It usually reads low, and it failed its check on films. For about 55 bulk oxide glasses at room temperature, it gave a median 0.8 of the measured value, and 0.65 to 1.1 for eight in ten. About a quarter of those were measured as diffusivities, which we multiplied by our own heat capacities. For 19 oxide and nitride films the median was 0.8 too, but that range was 0.5 to 1.6, and it predicted the changes between one laboratory's films no better than assuming none. In–Zn and In–Ga–Zn oxides read 0.45 to 0.75, and no oxide of Hf or Zr could be checked. Other temperatures are nearly unchecked, and the cold values can be much lower still, as Si₃N₄'s was at 100 K.", "at_300_k_w_per_m_k": 0.793, "along_x_y_and_z_at_300_k_w_per_m_k": [0.816, 0.802, 0.763], "by_temperature_w_per_m_k": {"100 K": 0.43, "150 K": 0.575, "200 K": 0.677, "250 K": 0.746, "300 K": 0.793, "400 K": 0.85, "500 K": 0.88, "600 K": 0.898}}, "dielectric_response": {"method": "Perturbation theory in r²SCAN+rVV10 by our DFT code, on a shifted 2×2×2 mesh, with the ions' part from the harmonic modes at Γ. One soft mode can dominate that part in a cell.", "known_error": "These weren't themselves checked against measurements. In 356 oxide cells both constants were a median 2% above those of a method in VASP, whose static constant erred by about 25% against measured oxides. That one was 1.6 to 1.8 times too high for five of nine films with much La or Zr, and only 0.4 to 0.6 of the four highest measured constants, those of Nb₂O₅, SrTa₂O₆, LaLuO₃ and a bismuth borate.", "electronic_dielectric_constant": 4.28, "static_dielectric_constant": 15.5, "mean_born_charges_e": {"Ga": 2.95, "In": 3.22, "Mg": 2.1, "O": -2.11}}, "notes_on_the_results": {"remarks": ["4 of the 6 melts showed Bragg peaks at first, and ended amorphous only when cooled again, faster."]}, "run_times": ["r²SCAN+rVV10 relaxation, perturbation theory with a field and Allen–Feldman sums in our DFT code (102 atoms): 691 s on 16 vCPUs (AMD EPYC)."]}